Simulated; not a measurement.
{"formula": "BaRh2In", "space_group": "P6_3/mmc", "property": "plasma frequency and Fermi velocity", "method": {"name": "r²SCAN", "program": "The DFT code and BoltzTraP2 26.3.1", "known_error": "In our tests on 28 metals, its plasma frequencies missed the measured ones by 13% in the median and were mostly too high, most of all in the magnets Fe and FeSn, at 1.7 and 2.6 times the measured."}, "notes": ["BoltzTraP2 interpolated the bands from 3770 irreducible k-points. The sums over the Fermi surface are at 300 K, without spin–orbit coupling. The plasma frequency is Drude's, unscreened. All electrons are taken to have one mean free path λ, which isn't calculated. Correlations that make electrons heavier are left out."], "caution": "The crystal's structure or ground state is in some doubt; see the notes after the results.", "structure": {"cell": {"a": 4.644, "c": 11.108}, "sites": [["Ba", "2c", "1/3", "2/3", 0.25], ["Rh", "4f", "1/3", "2/3", 0.5171], ["In", "2a", 0, 0, 0]], "relaxed_in": "r²SCAN", "starting_structure": "a calculated one from the Alexandria database"}, "values": {"plasma_frequency_eV": 3.64, "rms_fermi_velocity_1e5_m_per_s": 3.83, "resistivity_times_mean_free_path_1e-16_ohm_m2": 17.2, "lowest_plasma_frequency_eV": 1.92, "highest_plasma_frequency_eV": 4.25, "resistivity_times_mean_free_path_along_best_axis_1e-16_ohm_m2": 12.8, "resistivity_times_mean_free_path_along_worst_axis_1e-16_ohm_m2": 54.7}, "ground_state": {"method": "r²SCAN", "program": "dft", "energy_above_hull_meV_per_atom": 13, "magnetic_order": "none"}, "notes_on_the_results": {"notes": ["The plasma frequency is 4.25 eV in the ab plane and 1.92 along c, with a root mean square of 3.64. On their own k-mesh, these sums have 0.90 states per eV and atom at the Fermi level.", "The resistivity times λ is 12.8 × 10⁻¹⁶ Ω m² in the ab plane and 54.7 along c, with a harmonic mean of 17.2.", "The remaining notes are on the crystal's structure and ground state.", "Another structure of this formula, one from Alexandria in space group R-3m, lies 6 meV per atom below the crystal."]}, "run_times": {"this_property": ["r²SCAN single point with band energies, 2 runs (8 atoms, 324 k-points): 17 s (bands at 42 k-points) and 23 s (bands at 96 k-points) on 4 vCPUs (AMD EPYC).", "r²SCAN single point with band energies, 11 runs (8 atoms, 324 k-points): from 9 s (bands at 220 k-points) to 31 s (bands at 1,257 k-points) on 16 vCPUs (AMD EPYC), summing to 3.5 min.", "BoltzTraP2, band interpolation and Boltzmann transport, 5 runs (8 atoms, 6 bands): from 4 s (42 irreducible k-points) to 15 s (1,323 irreducible k-points) on 4 vCPUs (Intel Xeon), summing to 34 s.", "BoltzTraP2, band interpolation and Boltzmann transport (8 atoms, 6 bands, 3,770 irreducible k-points): 85 s on 32 vCPUs (Intel Xeon).", "Together these used 1.8 vCPU-hours."]}}